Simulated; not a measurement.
{"formula": "K3MoN3", "space_group": "Cmcm", "property": "refractive index and optical absorption", "method": {"name": "r²SCAN by independent particles, moved to HSE06's gap, without excitons, local fields, phonons or spin–orbit coupling", "program": "dft", "known_error": "In our tests on 54 crystals with direct gaps over 1.2 eV, it missed the refractive index measured below the gap by 3% on average, while Abbe numbers were about a quarter too high, and absorption near the edge was often only half the measured."}, "notes": ["The onsets share the error of HSE06's gap. In our tests on 150 semiconductors to which it gave 1 to 4 eV, HSE06 missed the measured gap by 0.3 eV on average, and was up to about 1 eV too narrow in ionic ones.", "The remaining notes are on the crystal's structure and ground state.", "The gap in r²SCAN is typically 20 to 30% too narrow, by our tests."], "values": {"refractive_index_at_long_wavelengths": 2.22, "electronic_permittivity": 4.92, "refractive_index_at_589_nm": 2.57, "refractive_index_at_589_nm_by_polarisation": {"along a": 2.4, "along b": 2.31, "along c": 2.95}, "birefringence_at_long_wavelengths": 0.134, "birefringence_at_589_nm": 0.64, "abbe_number": null, "onset_of_direct_absorption_at_1_per_μm_eV": 2.2, "onset_above_band_gap_eV": 0.02, "onset_of_direct_absorption_at_10_per_μm_eV": 2.33, "direct_absorption_at_589_nm_per_μm": 0, "efficiency_of_an_ideal_solar_cell_0.5_μm_thick_by_direct_absorption_percent": 18.2}, "structure": {"cell": {"a": 12.079, "b": 7.074, "c": 6.46}, "sites": [["K", "4c", 0, 0.3587, 0.25], ["K", "8e", 0.2346, 0, 0], ["Mo", "4c", 0, 0.8473, 0.25], ["N", "4a", 0, 0, 0], ["N", "8g", 0.1228, 0.7014, 0.25]], "relaxed_in": "r²SCAN", "starting_structure": "a guess, made by putting other elements into another crystal's structure, and relaxing or resizing it with learned potentials"}, "ground_state": {"method": "r²SCAN", "program": "dft", "energy_above_hull_meV_per_atom": 0, "magnetic_order": "none"}, "notes_on_the_results": {"notes": ["Every transition is moved up by 0.53 eV, which makes the least direct gap 2.20 eV, as in HSE06. That is also its band gap, to within 0.02 eV.", "The transition across r²SCAN's least direct gap, at Γ, is allowed: its Kane energy 2|p|²/m is 1.31 eV, as a mean over polarisations (0.00 along a, 0.00 along b and 3.9 along c).", "Some polarisation reaches 1 per μm at 2.20 eV, and at 2.96 eV all of them do, a spread of 0.76 eV. By axis, it is first reached at 2.43 eV along a, 2.96 eV along b and 2.20 eV along c.", "Up to 9 eV, the mean ε₂, smoothed by 0.1 eV, has peaks of 2.9 at 2.6 eV, 7.0 at 3.9 eV, 4.4 at 7.0 eV and 4.2 at 7.7 eV.", "The mean index rises by 0.1519 from 656 to 486 nm, for an Abbe number of 10.4, which doesn't count, since the crystal absorbs at or near those wavelengths.", "Sunlight (AM1.5G) offers 10.9 mA/cm² above the band gap of 2.18 eV, of which a film 500 nm thick on a mirror, with no reflection at its front, absorbs 10.5. With only the radiative loss of a perfect absorber with that gap, a film's efficiency would be 18.2%."]}, "run_times": {"this_property": ["HSE06 single point with band energies (14 atoms, 36 k-points, bands at 5 k-points): 13 s on 16 vCPUs (Intel Xeon).", "r²SCAN single point with independent-particle optics (14 atoms, 72 k-points, 36-point k-mesh for the optics, 120 bands, k·p interpolation between the k-points): 77 s on 4 vCPUs (Intel Xeon).", "r²SCAN single point with independent-particle optics (14 atoms, 72 k-points, 1 k-point for the optics, 33 empty bands): 31 s on 4 vCPUs (Intel Xeon).", "Together these used 11 vCPU-minutes."]}}